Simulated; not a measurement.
{"formula": "Ir3Zn", "space_group": "C2/m", "property": "plasma frequency and Fermi velocity", "method": {"name": "r²SCAN", "program": "The DFT code and BoltzTraP2 26.3.1", "known_error": "In our tests on 28 metals, its plasma frequencies missed the measured ones by 13% in the median and were mostly too high, most of all in the magnets Fe and FeSn, at 1.7 and 2.6 times the measured."}, "notes": ["BoltzTraP2 interpolated the bands from 914 irreducible k-points. The sums over the Fermi surface are at 300 K, without spin–orbit coupling. The plasma frequency is Drude's, unscreened. All electrons are taken to have one mean free path λ, which isn't calculated. Correlations that make electrons heavier are left out."], "values": {"plasma_frequency_eV": 5.45, "rms_fermi_velocity_1e5_m_per_s": 4.82, "resistivity_times_mean_free_path_1e-16_ohm_m2": 9.02, "lowest_plasma_frequency_eV": 3.37, "highest_plasma_frequency_eV": 6.93, "resistivity_times_mean_free_path_along_best_axis_1e-16_ohm_m2": 5.7, "resistivity_times_mean_free_path_along_worst_axis_1e-16_ohm_m2": 18.4}, "structure": {"cell": {"a": 8.931, "b": 2.736, "c": 4.662, "beta": 99.48}, "sites": [["Ir", "2a", 0, 0, 0], ["Ir", "4i", 0.2545, 0, 0.7534], ["Zn", "2d", 0, 0.5, 0.5]], "relaxed_in": "r²SCAN", "starting_structure": "a calculated one from the Alexandria database"}, "ground_state": {"method": "r²SCAN", "program": "dft", "energy_above_hull_meV_per_atom": 34, "magnetic_order": "none"}, "notes_on_the_results": {"notes": ["The plasma frequency is 6.93 eV along b, 5.45 at 2° from the normal to the ab plane and 3.37 at 2° from a, with a root mean square of 5.45. On their own k-mesh, these sums have 0.69 states per eV and atom at the Fermi level.", "The resistivity times λ is 5.70 × 10⁻¹⁶ Ω m² along b, 9.73 at 3° from the normal to the ab plane and 18.4 at 3° from a, with a harmonic mean of 9.02.", "The remaining notes are on the crystal's structure and ground state.", "The crystal lies 34 meV per atom above another structure of this formula, one from OQMD in space group Imm2."]}, "run_times": {"this_property": ["r²SCAN single point with band energies, 2 runs (4 atoms, 900 k-points): 11 s (bands at 320 k-points) and 18 s (bands at 396 k-points) on 4 vCPUs.", "r²SCAN single point with band energies (4 atoms, 900 k-points, bands at 914 k-points): 8 s on 16 vCPUs (Intel Xeon).", "BoltzTraP2, band interpolation and Boltzmann transport, 2 runs (4 atoms): 6 s (4 bands, 396 irreducible k-points) and 9 s (6 bands, 914 irreducible k-points) on 4 vCPUs (AMD EPYC).", "Together these used 5.1 vCPU-minutes."]}}